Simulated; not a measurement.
{"formula": "C11H8N3NiS4", "space_group": "P-1", "property": "electric field gradients and quadrupole couplings", "method": {"name": "r²SCAN+rVV10", "program": "our DFT code", "known_error": "In our tests on 74 crystals, none a known magnet or with a U, 83 quadrupole couplings lay typically 10% from the measured ones, but small ones can be far off, and in four salts with nearly degenerate d orbitals Fe's Mössbauer splittings were mostly 1.6 to 3 times too large."}, "notes": ["The gradients are for atoms at rest. Vzz is the tensor's principal value of largest size. A coupling is the size of eQVzz/h, for the isotope's tabulated quadrupole moment Q (Stone, IAEA, INDC(NDS)-0833, 2021). A site's number counts its element's sites in the structure's order.", "The gradients are those of the magnetic state, whose order, uneven filling of the orbitals or slight distortion can give a site a gradient or an asymmetry that the structure's symmetry forbids. Where it makes a site's atoms differ, the largest is given. An NQR line leaves out the hyperfine field of that order, which would split it.", "Our tests had no ²H, and no ¹⁴N in a molecule. Where water or a CH₃, NH₃ or NH₄ group turns, a measured coupling is an average, and can be far smaller.", "The remaining notes are on the crystal's structure and ground state.", "Without a U, the gap in r²SCAN+rVV10 of a compound with moments on an open d shell can be several times too narrow.", "r²SCAN+rVV10 can choose the wrong magnetic order, or give one to a crystal that really has none."], "caution": "Some of these results are doubtful; see the notes after them.", "structure": {"cell": {"a": 8.36, "b": 9.006, "c": 9.734, "alpha": 82.96, "beta": 77.79, "gamma": 82.31}, "sites": [["Ni", "1a", 0, 0, 0], ["Ni", "1g", 0, 0.5, 0.5], ["C", "2i", 0.0312, 0.092, 0.6842], ["C", "2i", 0.1372, 0.9627, 0.6887], ["C", "2i", 0.227, 0.9007, 0.5657], ["C", "2i", 0.248, 0.3225, 0.9635], ["C", "2i", 0.2653, 0.2681, 0.3622], ["C", "2i", 0.2846, 0.4703, 0.9423], ["C", "2i", 0.3294, 0.3034, 0.4709], ["C", "2i", 0.3475, 0.1593, 0.272], ["C", "2i", 0.3559, 0.2143, 0.8925], ["C", "2i", 0.4272, 0.5079, 0.8487], ["C", "2i", 0.4691, 0.6034, 0.2207], ["N", "2i", 0.3008, 0.8462, 0.4658], ["N", "2i", 0.4143, 0.0705, 0.1962], ["N", "2i", 0.4925, 0.2543, 0.8041], ["H", "2i", 0.0128, 0.1554, 0.5854], ["H", "2i", 0.1381, 0.2892, 0.0352], ["H", "2i", 0.2024, 0.5565, 0.9984], ["H", "2i", 0.3394, 0.0961, 0.9039], ["H", "2i", 0.3562, 0.5852, 0.2959], ["H", "2i", 0.4477, 0.2503, 0.4915], ["H", "2i", 0.4566, 0.6229, 0.8294], ["H", "2i", 0.4298, 0.8279, 0.248], ["S", "2i", 0.0761, 0.3584, 0.3331], ["S", "2i", 0.0782, 0.8425, 0.1636], ["S", "2i", 0.1607, 0.8669, 0.8509], ["S", "2i", 0.2237, 0.4344, 0.5769]], "relaxed_in": "r²SCAN+rVV10", "starting_structure": "a measured one from the Crystallography Open Database"}, "values": {"sites": {"Ni1": {"Vzz_1e21_V_per_m2": -8.62, "asymmetry": 0.84, "isotope": "61Ni", "quadrupole_coupling_size_MHz": 33.8, "highest_NQR_line_MHz": 18.7}, "Ni2": {"Vzz_1e21_V_per_m2": -8.41, "asymmetry": 0.87, "isotope": "61Ni", "quadrupole_coupling_size_MHz": 32.9, "highest_NQR_line_MHz": 18.4}, "C1": {"Vzz_1e21_V_per_m2": -2.3, "asymmetry": 0.96}, "C2": {"Vzz_1e21_V_per_m2": 1.39, "asymmetry": 0.32}, "C3": {"Vzz_1e21_V_per_m2": -3.64, "asymmetry": 0.07}, "C4": {"Vzz_1e21_V_per_m2": 3.29, "asymmetry": 0.18}, "C5": {"Vzz_1e21_V_per_m2": 1.31, "asymmetry": 0.4}, "C6": {"Vzz_1e21_V_per_m2": 4.29, "asymmetry": 0.04}, "C7": {"Vzz_1e21_V_per_m2": -2.27, "asymmetry": 0.97}, "C8": {"Vzz_1e21_V_per_m2": -3.61, "asymmetry": 0.06}, "C9": {"Vzz_1e21_V_per_m2": -3.76, "asymmetry": 0.82}, "C10": {"Vzz_1e21_V_per_m2": 3.1, "asymmetry": 0.14}, "C11": {"Vzz_1e21_V_per_m2": -3.4, "asymmetry": 0.72}, "N1": {"Vzz_1e21_V_per_m2": -7.03, "asymmetry": 0.34, "Vzz_axis": "towards a neighbouring C", "isotope": "14N", "quadrupole_coupling_size_MHz": 3.48, "highest_NQR_line_MHz": 2.9}, "N2": {"Vzz_1e21_V_per_m2": -7.34, "asymmetry": 0.32, "Vzz_axis": "towards a neighbouring C", "isotope": "14N", "quadrupole_coupling_size_MHz": 3.63, "highest_NQR_line_MHz": 3.02}, "N3": {"Vzz_1e21_V_per_m2": 1.69, "asymmetry": 0.02, "Vzz_axis": "at 87° to the line to its nearest atom, an H", "isotope": "14N", "quadrupole_coupling_size_MHz": 0.838, "highest_NQR_line_MHz": 0.632}, "H1": {"Vzz_1e21_V_per_m2": 2.79, "asymmetry": 0.07, "isotope": "2H", "quadrupole_coupling_size_MHz": 0.193, "highest_NQR_line_MHz": 0.148}, "H2": {"Vzz_1e21_V_per_m2": 2.79, "asymmetry": 0.05, "isotope": "2H", "quadrupole_coupling_size_MHz": 0.193, "highest_NQR_line_MHz": 0.147}, "H3": {"Vzz_1e21_V_per_m2": 2.8, "asymmetry": 0.04, "isotope": "2H", "quadrupole_coupling_size_MHz": 0.193, "highest_NQR_line_MHz": 0.147}, "H4": {"Vzz_1e21_V_per_m2": 2.72, "asymmetry": 0.07, "isotope": "2H", "quadrupole_coupling_size_MHz": 0.188, "highest_NQR_line_MHz": 0.144}, "H5": {"Vzz_1e21_V_per_m2": 2.75, "asymmetry": 0.08, "isotope": "2H", "quadrupole_coupling_size_MHz": 0.19, "highest_NQR_line_MHz": 0.147}, "H6": {"Vzz_1e21_V_per_m2": 2.72, "asymmetry": 0.08, "isotope": "2H", "quadrupole_coupling_size_MHz": 0.188, "highest_NQR_line_MHz": 0.144}, "H7": {"Vzz_1e21_V_per_m2": 2.86, "asymmetry": 0.05, "isotope": "2H", "quadrupole_coupling_size_MHz": 0.198, "highest_NQR_line_MHz": 0.151}, "H8": {"Vzz_1e21_V_per_m2": 2.96, "asymmetry": 0.13, "isotope": "2H", "quadrupole_coupling_size_MHz": 0.204, "highest_NQR_line_MHz": 0.16}, "S1": {"Vzz_1e21_V_per_m2": 17.0, "asymmetry": 0.03, "isotope": "33S", "quadrupole_coupling_size_MHz": 28.5, "highest_NQR_line_MHz": 14.3}, "S2": {"Vzz_1e21_V_per_m2": 13.5, "asymmetry": 0.08, "isotope": "33S", "quadrupole_coupling_size_MHz": 22.7, "highest_NQR_line_MHz": 11.4}, "S3": {"Vzz_1e21_V_per_m2": 17.1, "asymmetry": 0.05, "isotope": "33S", "quadrupole_coupling_size_MHz": 28.7, "highest_NQR_line_MHz": 14.3}, "S4": {"Vzz_1e21_V_per_m2": 13.4, "asymmetry": 0.21, "isotope": "33S", "quadrupole_coupling_size_MHz": 22.5, "highest_NQR_line_MHz": 11.3}}}, "ground_state": {"method": "r²SCAN+rVV10", "program": "our DFT code", "energy_above_hull_meV_per_atom": 280, "magnetic_order": "ferromagnetic", "kind_of_order_is_decided_in_this_method": false}, "notes_on_the_results": {"notes": ["By Löwdin's projections, N1's p orbital along the axis of Vzz holds 1.48 electrons, and the two across it 1.14 each on average; N2's p orbital along the axis of Vzz holds 1.48 electrons, and the two across it 1.13 each on average; N3's p orbital along the axis of Vzz holds 1.20 electrons, and the two across it 1.35 each on average. These counts move charge from anions to cations, so they compare only between sites with like neighbours, and to about 0.03 electron. In our tests such counts followed large changes of a gradient, but not always those of about 10%.", "The gradient at Ni1 and Ni2 is less sure than the known error says. In our repeats of gradients over 0.3 × 10²¹ V/m² that passed our other checks, our DFT code's and VASP's sizes differed by over a quarter at 17 of 48 sites of Ni and 12 of 44 of Ir, against 4% of all others.", "Where the asymmetry is near 1, Vzz's sign and axis say little.", "The remaining notes are on the crystal's structure and ground state.", "Its volume ends 7% smaller than in the measured structure from which it began. The calculation leaves out thermal and zero-point expansion.", "The magnetic order is undecided, since the lowest states are too close to rank with confidence.", "The gap depends on the order: in r²SCAN+rVV10 and on the same k-points, another state, with opposed spins and no net moment, has a gap that is 0.08 eV wider."]}, "run_times": {"this_property": ["Our DFT code, r²SCAN+rVV10 single point with electric field gradients (54 atoms, 64 k-points, spin-polarised): 1.8 min on 16 vCPUs (AMD EPYC).", "Our DFT code, r²SCAN+rVV10 single point (54 atoms, 64 k-points, spin-polarised): 2.2 min on 16 vCPUs (AMD EPYC).", "Together these used 63 vCPU-minutes."]}}